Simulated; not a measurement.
{"formula": "AgGaSe2", "space_group": "I-42d", "property": "relaxed structure and ground state", "method": {"name": "AM05", "program": "VASP 6.6.1", "in_general": "The crystal is relaxed with density functional theory in VASP, a plane-wave PAW code, using AM05, a GGA functional, with spin. DFT starts from a learned potential's guess (PET-MAD or PET-OMat) where that lies near the starting structure, and from the starting structure too where the guess goes far. A few collinear magnetic orders are tried wherever a moment survives, and the relaxation keeps the starting symmetry unless such an order lowers it. All this is at 0 K, for perfectly ordered crystals, without zero-point energy, spin–orbit coupling, a Hubbard U or long-range dispersion forces. VASP gives the energies, forces and stresses, and our own optimiser moves the atoms and the cell, with the stress corrected for the finite cutoff."}, "structure": {"cell": {"a": 5.937, "c": 11.145}, "sites": [["Ag", "4a", 0, 0, 0], ["Ga", "4b", 0, 0, 0.5], ["Se", "8d", 0.2758, 0.25, 0.125]], "relaxed_in": "AM05", "starting_structure": "a measured one from the Crystallography Open Database", "before_relaxation": {"space_group": "I-42d", "cell": {"a": 5.973, "c": 10.88}, "sites": [["Ag", "4a", 0, 0, 0], ["Ga", "4b", 0, 0, 0.5], ["Se", "8d", 0.27, 0.25, 0.125]]}}, "values": {"volume_Å3_per_atom": 24.55, "density_g_per_cm3": 5.67, "formation_energy_eV_per_atom": -0.426, "band_gap_eV": 0.27, "least_direct_gap_eV": 0.27, "magnetic_order": "none"}, "measured": ["Measured at an unlisted temperature: a = 5.973 Å and c = 10.880 Å (Hahn et al., Zeitschrift für anorganische und allgemeine Chemie, 1953; COD 1509351). The relaxed volume is 1.2% larger. In the measured cell, the relaxed fractional coordinates put every atom within 0.04 Å of its measured place."], "notes_on_the_results": {"notes": ["Relaxed AgGaSe₂: space group I-42d, 8 atoms in the primitive cell, 24.55 Å³ per atom, 5.67 g/cm³", "Neighbours: Ag has 4 Se at 2.61 Å [AgSe₄ tetrahedron, angles 107 to 116°]. Ga has 4 Se at 2.43 Å [GaSe₄ tetrahedron]. Se has 2 Ga at 2.43 Å and 2 Ag at 2.61 Å.", "Formation energy: −0.426 eV per atom, from fcc Ag (space group Fm-3m), α-Ga (space group Cmce) and trigonal Se (space group P3_121).", "Magnetism: no moments survive from a start with parallel spins.", "Band gap (AM05): 0.27 eV, direct, at Γ."]}, "run_times": {"this_calculation": ["VASP, AM05 single point, 3 runs (8 atoms): from 24 s (3×3×3 k-mesh, spin-polarised, light settings) to 50 s (5×5×5 k-mesh) on 16 vCPUs (AMD EPYC), summing to 1.9 min.", "The learned potential PET-OMat, finite-difference Hessian to precondition DFT's relaxation (8 atoms): 11 s on 4 vCPUs (AMD EPYC).", "VASP, AM05 relaxation (8 atoms, 75 k-points, 4 steps): 67 s on 16 vCPUs (Intel Xeon).", "VASP, AM05 single point with band energies (8 atoms, 5×5×5 k-mesh, bands at 76 k-points): 69 s on 16 vCPUs (AMD EPYC).", "Together these used 68 vCPU-minutes."]}}